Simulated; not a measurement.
{"formula": "La3Gd5O12", "space_group": "I2_12_12_1", "property": "electric field gradients and quadrupole couplings", "method": {"name": "r²SCAN", "program": "dft", "known_error": "In our tests on 74 crystals, none a known magnet or with a U, 83 quadrupole couplings lay typically 10% from the measured ones, but small ones can be far off, and in four salts with nearly degenerate d orbitals Fe's Mössbauer splittings were mostly 1.6 to 3 times too large."}, "notes": ["The gradients are for atoms at rest. Vzz is the tensor's principal value of largest size. A coupling is the size of eQVzz/h, for the isotope's tabulated quadrupole moment Q (Stone, IAEA, INDC(NDS)-0833, 2021). A site's number counts its element's sites in the structure's order.", "Spin–orbit coupling is left out, which can move the gradients at and beside Gd. In our tests it moved some heavy elements' by next to nothing, and Bi's in Bi₂Se₃ by over half.", "The gradients are those of the magnetic state, whose order, uneven filling of the orbitals or slight distortion can give a site a gradient or an asymmetry that the structure's symmetry forbids. Where it makes a site's atoms differ, the largest is given. An NQR line leaves out the hyperfine field of that order, which would split it.", "The remaining notes are on the crystal's structure and ground state.", "The gap in r²SCAN is typically 20 to 30% too narrow, by our tests.", "r²SCAN can choose the wrong magnetic order, or give one to a crystal that really has none."], "caution": "The crystal's structure or ground state is in some doubt; see the notes after the results.", "values": {"sites": {"La1": {"Vzz_1e21_V_per_m2": -14.5, "asymmetry": 0.28, "Vzz_axis": "at 44° to its shortest bond (to O)", "isotope": "139La", "quadrupole_coupling_size_MHz": 72.3, "highest_NQR_line_MHz": 15.4}, "La2": {"Vzz_1e21_V_per_m2": 25.5, "asymmetry": 0.18, "Vzz_axis": "at 63° to its shortest bond (to O)", "isotope": "139La", "quadrupole_coupling_size_MHz": 127, "highest_NQR_line_MHz": 27.2}, "Gd1": {"Vzz_1e21_V_per_m2": -10.2, "asymmetry": 0.39, "isotope": "155Gd", "quadrupole_coupling_size_MHz": 312, "highest_NQR_line_MHz": 160}, "Gd2": {"Vzz_1e21_V_per_m2": -9.11, "asymmetry": 0.17, "isotope": "155Gd", "quadrupole_coupling_size_MHz": 280, "highest_NQR_line_MHz": 141}, "Gd3": {"Vzz_1e21_V_per_m2": -8.49, "asymmetry": 0.23, "isotope": "155Gd", "quadrupole_coupling_size_MHz": 261, "highest_NQR_line_MHz": 131}, "Gd4": {"Vzz_1e21_V_per_m2": -12.2, "asymmetry": 0.14, "isotope": "155Gd", "quadrupole_coupling_size_MHz": 376, "highest_NQR_line_MHz": 188}, "Gd5": {"Vzz_1e21_V_per_m2": -11.9, "asymmetry": 0.1, "isotope": "155Gd", "quadrupole_coupling_size_MHz": 365, "highest_NQR_line_MHz": 183}, "O1": {"Vzz_1e21_V_per_m2": -1.44, "asymmetry": 0.19, "isotope": "17O", "quadrupole_coupling_size_MHz": 0.894, "highest_NQR_line_MHz": 0.266}, "O2": {"Vzz_1e21_V_per_m2": -1.2, "asymmetry": 0.44, "isotope": "17O", "quadrupole_coupling_size_MHz": 0.741, "highest_NQR_line_MHz": 0.215}, "O3": {"Vzz_1e21_V_per_m2": -1.51, "asymmetry": 0.34, "isotope": "17O", "quadrupole_coupling_size_MHz": 0.934, "highest_NQR_line_MHz": 0.274}, "O4": {"Vzz_1e21_V_per_m2": -1.46, "asymmetry": 0.53, "isotope": "17O", "quadrupole_coupling_size_MHz": 0.905, "highest_NQR_line_MHz": 0.259}, "O5": {"Vzz_1e21_V_per_m2": -1.43, "asymmetry": 0.6, "isotope": "17O", "quadrupole_coupling_size_MHz": 0.884, "highest_NQR_line_MHz": 0.25}, "O6": {"Vzz_1e21_V_per_m2": -1.4, "asymmetry": 0.55, "isotope": "17O", "quadrupole_coupling_size_MHz": 0.869, "highest_NQR_line_MHz": 0.247}}}, "structure": {"cell": {"a": 11.013, "b": 11.004, "c": 11.021}, "sites": [["La", "4a", 0.0259, 0, 0.25], ["La", "8d", 0.2456, 0.248, 0.747], ["Gd", "4a", 0.5291, 0, 0.25], ["Gd", "4b", 0.25, 0.0315, 0], ["Gd", "4b", 0.25, 0.5278, 0], ["Gd", "4c", 0, 0.25, 0.4737], ["Gd", "4c", 0, 0.25, 0.9696], ["O", "8d", 0.1031, 0.355, 0.6204], ["O", "8d", 0.1104, 0.1524, 0.1169], ["O", "8d", 0.1187, 0.1044, 0.8536], ["O", "8d", 0.1246, 0.3897, 0.3583], ["O", "8d", 0.1464, 0.1199, 0.3989], ["O", "8d", 0.1462, 0.3803, 0.8935]], "relaxed_in": "r²SCAN", "starting_structure": "a guess, made by putting other elements into another crystal's structure, and relaxing or resizing it with learned potentials"}, "ground_state": {"method": "r²SCAN", "program": "dft", "energy_above_hull_meV_per_atom": 14, "magnetic_order": "ferrimagnetic", "kind_of_order_is_decided_in_this_method": false}, "notes_on_the_results": {"notes": ["The gradient at Gd1, Gd2, Gd3, Gd4 and Gd5 is less sure than the known error says: in our tests on three metals, Gd's was 0.4 to 1.6 times the measured one.", "The remaining notes are on the crystal's structure and ground state.", "The magnetic order is undecided, since the lowest states are too close to rank with confidence.", "The gap depends on the order: in r²SCAN and on the same k-points, another state, with opposed spins and no net moment, has a gap that is 0.05 eV wider."]}, "run_times": {"this_property": ["r²SCAN single point with electric field gradients (40 atoms, 72 k-points, spin-polarised): 2.4 min on 16 vCPUs (AMD EPYC)."]}}